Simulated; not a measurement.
{"formula": "BaSrCuGeSi2", "space_group": "Fmmm", "property": "relaxed structure and formation energy", "method": {"name": "r²SCAN", "program": "dft", "known_error": "On alloys and other crystals with few anions or none in our tests, it missed measured formation enthalpies by 0.05 eV per atom and volumes by 1.5% on average. Its competing phases and elements may have used any of our builds. Put on one zero, their energies agreed within 0.13 meV per atom in nine of ten, but about one magnetic run in fifty ended in another state."}, "notes": ["A learned potential took the relaxation's first steps, and DFT finished it. No distortion of lower symmetry was looked for, except any that an order of spins or orbitals brings, so the crystal may be unstable against one.", "The hull is built from a list of measured and predicted phases of these elements, in the same method. Most of those were relaxed by a learned potential and then loosely by DFT, which in a few left the potential's cell as it was.", "In our tests the cohesive energies of 22 transition metals missed by 0.4 eV per atom on average, and a compound carries its elements' errors in proportion.", "The states at the Fermi level are averaged over about 0.1 eV.", "Our list of phases has no other structure of this formula, so none was compared."], "structure": {"cell": {"a": 8.385, "b": 9.742, "c": 14.378}, "sites": [["Ba", "8h", 0, 0.244, 0], ["Sr", "8f", 0.25, 0.25, 0.25], ["Cu", "8i", 0, 0, 0.3368], ["Ge", "8i", 0, 0, 0.1702], ["Si", "16n", 0.245, 0, 0.4162]], "relaxed_in": "r²SCAN", "before_relaxation": {"source": "a calculated one from the Open Quantum Materials Database", "space_group": "Fmmm", "cell": {"a": 8.431, "b": 9.679, "c": 14.475}, "sites": [["Ba", "8h", 0, 0.2438, 0], ["Sr", "8f", 0.25, 0.25, 0.25], ["Cu", "8i", 0, 0, 0.3354], ["Ge", "8i", 0, 0, 0.1687], ["Si", "16n", 0.2441, 0, 0.4165]]}}, "values": {"formation_energy_eV_per_atom": -0.545, "energy_above_hull_meV_per_atom": 13, "cohesive_energy_eV_per_atom": 4.04, "band_gap_eV": 0.0, "states_at_fermi_level_per_eV_per_atom": 0.15, "unenhanced_sommerfeld_coefficient_mJ_per_K2_per_mol_of_atoms": 0.36, "density_g_per_cm3": 4.72, "volume_Å3_per_atom": 24.47, "magnetic_order": "none", "dimensions_of_bonding": 3, "is_polar": false, "nearest_neighbours_Å": {"Cu–Si": 2.35, "Cu–Ge": 2.4, "Ba–Ge": 3.41, "Sr–Ge": 3.41}, "neighbours": {"Ba": "2 Ge at 3.41 Å, 8 Si (4 at 3.42 and 4 at 3.45 Å), 2 Cu at 3.42 Å, 4 Sr at 4.16 Å and 2 Ba at 4.19 Å", "Sr": "4 Ge at 3.41 Å, 4 Si at 3.41 Å, 4 Cu at 3.45 Å, 4 Ba at 4.16 Å and 2 Sr at 4.19 Å", "Cu": "2 Si at 2.35 Å, 1 Ge at 2.40 Å, 2 Ba at 3.42 Å and 4 Sr at 3.45 Å", "Ge": "1 Cu at 2.40 Å, 2 Si at 2.47 Å, 2 Ba at 3.41 Å and 4 Sr at 3.41 Å", "Si": "1 Cu at 2.35 Å, 1 Si at 2.41 Å, 1 Ge at 2.47 Å, 2 Sr at 3.41 Å and 4 Ba (2 at 3.42 and 2 at 3.45 Å)"}, "lowest_mixture_of_other_formulas": [{"formula": "Sr2CuSi3", "space_group": "Fmmm", "share_of_atoms": 0.5, "formation_energy_eV_per_atom": -0.549, "structure_is_from": "OQMD"}, {"formula": "Ba2CuGe3", "space_group": "Fmmm", "share_of_atoms": 0.333, "formation_energy_eV_per_atom": -0.602, "structure_is_from": "OQMD"}, {"formula": "Ba2CuSi3", "space_group": "Fddd", "share_of_atoms": 0.167, "formation_energy_eV_per_atom": -0.499, "structure_is_by_analogy": true}], "energy_above_that_mixture_meV_per_atom": 13}, "notes_on_the_results": {"notes": ["The formation energy is relative to bcc Ba, fcc Sr (ferromagnetic in r²SCAN, unlike the real metal; the moments lower that metal by about 8 meV per Sr atom), fcc Cu, diamond Ge and diamond Si.", "No moments survive from a start with parallel spins.", "Its electrons could fill whole bands, but these overlap the next by at least 0.71 eV."]}, "run_times": {"relaxation_and_ground_state": ["The learned potential PET-MAD, first guess at the structure, which DFT may not use (12 atoms): 14 s on 4 vCPUs (AMD EPYC).", "r²SCAN single point, 4 runs (12 atoms): from 15 s (32 k-points, spin-polarised) to 33 s (288 k-points) on 4 vCPUs (AMD EPYC), summing to 91 s.", "r²SCAN relaxation (12 atoms, 147 k-points, 5 steps): 12 s on 16 vCPUs (AMD EPYC).", "r²SCAN single point with band energies (12 atoms, 144 k-points, bands at 137 k-points): 15 s on 16 vCPUs (AMD EPYC).", "Together these used 14 vCPU-minutes."]}}